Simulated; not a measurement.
{"formula": "K2AgCuCl6", "space_group": "C2/m", "property": "Bader charges", "method": {"name": "r²SCAN+U+rVV10 (U = 3 eV on Cu), with Bader's analysis of the density", "program": "our DFT code", "known_error": "In our tests on over 100 crystals, our DFT code's and VASP's mean charges of an element differed by 0.01 e in the median, and by about 0.3 e at most, in perchlorates, where our DFT code's match a calculation with all the electrons."}, "notes": ["Sites are numbered by element in the order of the structure's list, and are given only where an element's atoms differ by 0.05 e or more.", "A Bader charge is not an oxidation state: in a salt it's usually smaller, and in an alloy it also counts how the atoms share the space.", "Our own script averages the atoms' charges, and gives any maximum of the density on a bond between two like atoms of a non-metal or metalloid to those atoms.", "Electrons between the atoms, as in an electride, count as an atom's unless the density has a maximum there.", "The remaining notes are on the crystal's structure and ground state.", "r²SCAN+U+rVV10 can choose the wrong magnetic order, or give one to a crystal that really has none."], "caution": "The crystal's structure or ground state is in some doubt; see the notes after the results.", "structure": {"cell": {"a": 9.515, "b": 10.094, "c": 6.808, "beta": 132.99}, "sites": [["K", "4g", 0, 0.2529, 0], ["Ag", "2c", 0, 0, 0.5], ["Cu", "2d", 0, 0.5, 0.5], ["Cl", "4h", 0, 0.2746, 0.5], ["Cl", "4i", 0.1968, 0, 0.979], ["Cl", "4i", 0.3019, 0, 0.5854]], "relaxed_in": "r²SCAN+U+rVV10 (U = 3 eV on Cu)", "starting_structure": "a calculated one from the Alexandria database"}, "values": {"mean_charges_e": {"K": 0.88, "Ag": 0.82, "Cu": 0.96, "Cl": -0.59}, "charges_of_unlike_sites_e": {"Cl1": -0.62, "Cl2": -0.59, "Cl3": -0.56}, "mean_basin_volumes_Å3": {"K": 21.6, "Ag": 16.0, "Cu": 10.4, "Cl": 28.3}}, "ground_state": {"method": "r²SCAN+U+rVV10", "program": "our DFT code", "energy_above_hull_meV_per_atom": 21, "magnetic_order": "antiferromagnetic"}, "notes_on_the_results": {"notes": ["The remaining notes are on the crystal's structure and ground state.", "Against the structure on which the magnetic orders were first compared, the lowest one's relaxation strains the crystal by up to 2.6% and shifts atoms by up to 0.10 Å.", "The crystal comes out as a metal with its U, which suits insulators: a U favours moments, and an order of charges or orbitals that would open a gap can be missed."]}, "run_times": {"this_property": ["Our DFT code, r²SCAN+U+rVV10 single point with Bader charges (20 atoms, 196 k-points, spin-polarised): 99 s on 16 vCPUs (Intel Xeon)."]}}